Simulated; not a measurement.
{"formula": "RbK6NaO", "space_group": "P1", "property": "plasma frequency and Fermi velocity", "method": {"name": "r²SCAN", "program": "The DFT code and BoltzTraP2 26.3.1", "known_error": "In our tests on 28 metals, its plasma frequencies missed the measured ones by 13% in the median and were mostly too high, most of all in the magnets Fe and FeSn, at 1.7 and 2.6 times the measured."}, "notes": ["BoltzTraP2 interpolated the bands from 595 irreducible k-points. The sums over the Fermi surface are at 300 K, without spin–orbit coupling. The plasma frequency is Drude's, unscreened. All electrons are taken to have one mean free path λ, which isn't calculated. Correlations that make electrons heavier are left out."], "caution": "The crystal's structure or ground state is in some doubt; see the notes after the results.", "values": {"plasma_frequency_eV": 2.76, "rms_fermi_velocity_1e5_m_per_s": 5.52, "resistivity_times_mean_free_path_1e-16_ohm_m2": 36.5, "lowest_plasma_frequency_eV": 2.65, "highest_plasma_frequency_eV": 2.84, "resistivity_times_mean_free_path_along_best_axis_1e-16_ohm_m2": 34.7, "resistivity_times_mean_free_path_along_worst_axis_1e-16_ohm_m2": 38.5}, "structure": {"cell": {"a": 8.34, "b": 8.069, "c": 8.611, "alpha": 89.12, "beta": 60.7, "gamma": 89.12}, "sites": [["Rb", "1a", 0, 0, 0], ["K", "1a", 0.0747, 0.4586, 0.6961], ["K", "1a", 0.0676, 0.8518, 0.4689], ["K", "1a", 0.0727, 0.4435, 0.2683], ["K", "1a", 0.4899, 0.7216, 0.4921], ["K", "1a", 0.4887, 0.3182, 0.2888], ["K", "1a", 0.4862, 0.708, 0.0529], ["Na", "1a", 0.5852, 0.1985, 0.7414], ["O", "1a", 0.2796, 0.5867, 0.3781]], "relaxed_in": "r²SCAN", "starting_structure": "a calculated one from the Alexandria database"}, "ground_state": {"method": "r²SCAN", "program": "dft", "energy_above_hull_meV_per_atom": 43, "magnetic_order": "none"}, "notes_on_the_results": {"notes": ["The plasma frequency is 2.84 eV at 11° from the normal to the ab plane, 2.78 at 12° from a and 2.65 at 7° from the normal to the ac plane, with a root mean square of 2.76. On their own k-mesh, these sums have 0.54 states per eV and atom at the Fermi level.", "The resistivity times λ is 34.7 × 10⁻¹⁶ Ω m² at 11° from c, 36.3 at 14° from the normal to the bc plane and 38.5 at 8° from the normal to the ac plane, with a harmonic mean of 36.5.", "The remaining notes are on the crystal's structure and ground state.", "The crystal's relaxation moved far from the starting structure."]}, "run_times": {"this_property": ["r²SCAN single point with band energies, 5 runs (9 atoms, 120 k-points): from 14 s (bands at 92 k-points) to 1.9 min (bands at 595 k-points) on 16 vCPUs, summing to 4.3 min.", "BoltzTraP2, band interpolation and Boltzmann transport, 3 runs (9 atoms, 5 bands): from 4 s (92 irreducible k-points) to 5 s (595 irreducible k-points) on 4 vCPUs (Intel Xeon), summing to 14 s.", "Together these used 69 vCPU-minutes."]}}